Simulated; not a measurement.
{"material": "amorphous Fe₅₆B₃₅Ga₉", "nominal_atomic_percent": {"B": 35.0, "Fe": 56.0, "Ga": 9.0}, "how_its_cells_were_made": "The learned potential PET-OMat-S 1.0 cooled 4 melts of about 100 atoms (starting temperature 2500 to 2700 K) at 70 to 75 K/ps, with its pressure corrected to DFT's, to 45% of their starting temperature, and then to 300 K in a few ps. VASP, in r²SCAN at one k-point, with collinear spin from a ferromagnetic start, then relaxed each glass's atoms and volume at 0 K. So fast a quench leaves more disorder than a real glass has, and the composition may really crystallise or unmix.", "cell": "Number 1 of 4. One cell's values scatter about the glass's.", "atoms_in_the_cell": {"B": 35, "Fe": 56, "Ga": 9}, "structure": {"method": "A learned potential's quench, relaxed in r²SCAN by VASP.", "cubic_cell_side_angstrom": 9.941, "positions_angstrom": {"B": [[7.87, 3.82, 3.78], [5.01, 7.31, 5.42], [9.78, 3.16, 6.91], [6.81, 9.56, 7.6], [9.69, 3.36, 0.65], [8.06, 6.84, 7.24], [8.42, 6.99, 4.66], [6.76, 5.55, 7.67], [7.48, 6.76, 8.87], [7.31, 9.83, 4.19], [4.51, 7.32, 3.68], [6.53, 4.98, 1.25], [1.53, 5.67, 9.55], [0.15, 4.57, 9.32], [8.0, 2.71, 9.94], [2.36, 5.58, 1.14], [4.27, 9.29, 0.15], [0.17, 2.12, 4.36], [0.98, 1.88, 0.46], [6.6, 4.3, 6.48], [8.6, 5.15, 4.85], [3.87, 2.86, 0.12], [3.17, 0.23, 2.41], [6.86, 7.96, 1.97], [0.65, 8.24, 8.58], [9.73, 8.14, 4.98], [9.87, 0.91, 3.05], [1.82, 2.86, 4.18], [6.58, 4.35, 4.74], [6.52, 1.21, 7.0], [9.37, 4.59, 3.27], [2.83, 8.93, 1.16], [7.36, 1.0, 5.45], [4.2, 7.03, 8.38], [7.02, 2.05, 1.47]], "Fe": [[5.09, 1.2, 1.08], [4.74, 5.33, 4.18], [7.99, 4.72, 9.47], [9.66, 6.48, 8.82], [0.56, 2.86, 2.51], [3.0, 2.43, 2.3], [5.97, 3.29, 0.13], [9.78, 2.6, 8.76], [9.03, 1.36, 1.18], [8.65, 8.52, 3.19], [7.91, 8.56, 5.96], [0.44, 0.29, 9.03], [5.68, 5.89, 9.45], [8.01, 1.75, 3.41], [8.02, 6.65, 0.92], [7.0, 0.02, 2.1], [9.39, 0.26, 4.95], [2.62, 9.06, 8.82], [2.26, 4.66, 3.15], [0.19, 5.34, 1.42], [7.45, 5.88, 3.1], [1.35, 4.53, 7.59], [1.9, 3.67, 0.36], [6.85, 6.17, 5.65], [4.59, 5.66, 6.83], [2.12, 6.87, 7.88], [2.91, 1.04, 0.26], [7.28, 2.91, 7.9], [8.48, 8.57, 8.37], [4.77, 8.82, 2.13], [2.86, 6.89, 2.67], [6.17, 8.36, 9.89], [6.02, 7.66, 7.46], [4.86, 0.22, 8.31], [2.4, 2.24, 8.3], [5.9, 3.45, 2.87], [3.63, 8.98, 4.36], [6.39, 8.0, 3.99], [3.74, 8.28, 6.74], [8.7, 4.79, 7.09], [5.42, 6.52, 1.96], [5.59, 9.63, 5.74], [5.82, 2.57, 5.62], [1.91, 0.84, 4.0], [3.51, 4.86, 8.96], [1.17, 0.2, 1.62], [4.21, 4.53, 1.48], [3.62, 7.12, 0.36], [0.29, 6.36, 3.77], [8.1, 3.78, 1.8], [1.18, 7.58, 0.72], [0.09, 6.61, 6.31], [1.15, 1.92, 6.19], [0.54, 4.19, 5.15], [8.74, 0.89, 7.18], [8.44, 2.79, 5.52]], "Ga": [[7.23, 0.7, 9.47], [3.15, 3.75, 5.74], [3.43, 0.91, 6.24], [4.8, 3.1, 7.83], [9.01, 8.91, 0.77], [1.29, 8.55, 3.45], [1.2, 9.23, 6.51], [2.47, 6.4, 5.28], [4.89, 1.21, 3.69]]}}, "density": {"method": "The volume that VASP's r²SCAN gave after the learned potential's quench.", "known_error": "Against 31 measured amorphous metals it was 3% high on average, and its root-mean-square error in a change was 9%.", "g_per_cm3": 6.99}}